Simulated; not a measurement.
{"material": "amorphous Si₉₂Ca₈ oxynitride with 28% N", "family": "silicate glasses and oxynitrides", "design": {"base": "Si", "second": "Ca", "second_percent": 8, "third": null, "third_percent": 0, "fourth": null, "fourth_percent": 0, "nitrogen": 28}, "nominal_atomic_percent": {"Ca": 2.98, "N": 17.57, "O": 45.18, "Si": 34.27}, "method": "One cell of this glass, which learned potentials quenched from the melt and DFT then relaxed. One cell's values scatter about the glass's. Springs kept the hot anions from pairing. So fast a quench leaves more disorder than a real glass has, and the composition may really crystallise or unmix. VASP then calculated the cells in r²SCAN+rVV10 at one k-point, without spin. A learned potential proposes how the ions follow a strain or a field, and directions in which it slides are pinned. That can leave one cell's modulus a fifth too high. The moduli are Voigt's averages, an upper bound. Neighbours are counted within 1.32 times the cation's usual distance to its three nearest anions, and their means are over the cations. The mean bond length averages each kind of bond's median. The formation energy is from the elements' crystals and molecules, with no correction. The electrons' responses are plain r²SCAN's. The spectrum is of independent electrons on a finer mesh, with the empty bands raised by HSE06's shift. Tauc's line is fitted where α is 30,000 to 200,000 per cm, and no gap is given where it ends well below the cells' lowest transitions. The index is at 633 nm, from ε∞ in a finite field, with that spectrum's dispersion.", "check_against_measurements": {"summary": "Against measurements on dense films and bulk glasses of oxides and oxynitrides, this method's mean error, and its root-mean-square error in a change, were: density 1% low and 5% (45 cases); Young's modulus 18% low and 21% (29 cases); index 1% high and 3% (34 cases); dielectric constant κ 3% low and 37% (76 cases); Tauc gap 13% low and 23% (31 cases, and 1 with no value). Over amorphous materials of all sorts, they were 1% high and 2% for 50 bond lengths, and 1% high and 13% for 53 coordination numbers. No formation energy or thermal conductivity was compared.", "properties": {"density": {"bar": "met", "least_change_taken_as_resolved": "12%"}, "Young's modulus": {"bar": "missed, with an error in a change of 21% (23% among films), against a bar of 11% and 64% for predicting no change", "least_change_taken_as_resolved": "26%"}, "refractive index": {"bar": "missed, with an error in a change of 4.1% among films, against a bar of 3.5% and 19% for predicting no change", "least_change_taken_as_resolved": "7%"}, "dielectric constant κ": {"bar": "missed, with an error in a change of 37% (45% among films), against a bar of 15% and 90% for predicting no change", "least_change_taken_as_resolved": "57%"}, "Tauc gap": {"bar": "missed, with an error in a change of 23%, against a bar of 9% and 39% for predicting no change", "least_change_taken_as_resolved": "26%"}, "mean bond length": {"bar": "missed, with an error in a change of 2.7% among films, against a bar of 2% and 22% for predicting no change", "least_change_taken_as_resolved": "4%"}, "mean coordination number": {"bar": "missed, with an error in a change of 13% (15% among films), against a bar of 10% and 69% for predicting no change", "least_change_taken_as_resolved": "17%"}}}, "atoms_in_the_cell": {"Ca": 3, "N": 18, "O": 46, "Si": 35}, "density_g_per_cm3": 2.445, "youngs_modulus_gpa": 90.472, "mean_coordination": 4.105, "mean_bond_length_angstrom": 1.748, "formation_energy_ev_per_atom": -2.361, "static_dielectric_constant": 5.324, "refractive_index": 1.625, "tauc_gap_ev": 5.143, "bulk_modulus_gpa": 50.499, "shear_modulus_gpa": 37.652, "electronic_dielectric_constant": 2.595, "hse06_gap_between_levels_at_gamma_ev": 3.746, "failures": [], "structure_from_the_learned_potential": {"cubic_cell_side_angstrom": 11.286, "positions_angstrom": {"Ca": [[3.943, 1.266, 6.178], [8.041, 9.188, 4.881], [8.864, 4.712, 6.527]], "N": [[6.399, 4.408, 0.606], [4.792, 3.933, 2.97], [1.823, 6.856, 1.24], [4.241, 1.692, 8.919], [10.87, 3.792, 7.23], [7.324, 7.01, 11.061], [5.513, 8.884, 3.672], [8.707, 5.917, 1.462], [9.378, 5.524, 4.356], [8.761, 2.343, 6.437], [8.535, 10.746, 0.912], [7.415, 0.09, 5.218], [7.462, 9.47, 9.882], [0.873, 8.158, 10.003], [4.944, 2.489, 0.287], [2.664, 2.606, 4.604], [6.837, 8.723, 7.156], [8.113, 0.01, 7.906]], "O": [[6.161, 1.605, 7.127], [0.722, 5.924, 5.153], [6.902, 0.808, 2.533], [5.491, 7.745, 9.278], [11.18, 2.259, 0.288], [3.333, 5.159, 4.961], [2.072, 4.878, 7.22], [7.597, 4.097, 3.062], [3.098, 8.956, 11.252], [6.257, 4.874, 5.233], [2.173, 4.554, 2.701], [9.437, 8.607, 0.467], [9.941, 10.579, 9.752], [9.846, 6.65, 10.108], [7.709, 8.53, 2.343], [2.62, 7.37, 6.115], [5.57, 8.907, 0.67], [7.698, 1.939, 0.237], [5.995, 6.62, 2.074], [0.104, 1.765, 5.454], [5.118, 3.898, 7.445], [6.665, 3.044, 9.416], [3.772, 5.028, 0.701], [2.426, 1.752, 11.095], [1.26, 3.053, 9.21], [11.009, 7.138, 3.003], [0.587, 5.482, 9.215], [10.157, 7.852, 5.423], [0.991, 9.285, 6.109], [10.724, 1.005, 7.828], [1.929, 8.231, 3.741], [3.308, 9.891, 5.03], [6.216, 2.396, 4.557], [10.027, 9.758, 7.221], [10.959, 7.366, 7.757], [9.42, 1.567, 2.194], [4.906, 0.284, 4.185], [0.864, 9.063, 1.404], [6.996, 5.917, 7.578], [1.38, 4.267, 0.262], [0.614, 2.03, 2.834], [4.876, 6.603, 6.912], [3.749, 10.256, 2.23], [9.698, 9.771, 3.32], [4.379, 11.223, 11.064], [10.249, 3.963, 2.249]], "Si": [[1.247, 2.832, 10.809], [10.652, 6.557, 4.485], [4.848, 3.946, 1.22], [1.069, 7.823, 2.443], [9.013, 6.96, 0.132], [1.629, 8.246, 0.133], [8.987, 9.481, 1.985], [10.4, 2.27, 6.776], [5.534, 2.544, 8.339], [6.521, 2.937, 11.03], [2.24, 5.233, 1.208], [5.703, 5.204, 6.724], [1.112, 2.2, 4.328], [0.845, 4.277, 8.18], [4.094, 9.948, 0.685], [3.956, 1.484, 10.568], [6.121, 8.22, 2.326], [7.031, 5.877, 1.029], [6.241, 3.875, 3.919], [2.173, 5.816, 5.911], [10.945, 8.55, 6.679], [6.473, 0.846, 4.101], [10.69, 2.477, 1.822], [8.87, 9.964, 10.767], [6.39, 8.263, 10.52], [0.016, 6.974, 9.328], [9.803, 11.05, 8.186], [7.359, 9.841, 8.215], [9.053, 4.899, 2.85], [2.229, 8.673, 5.258], [7.668, 1.095, 6.555], [3.25, 4.015, 3.799], [4.372, 10.068, 3.753], [6.066, 7.355, 7.767], [8.111, 0.996, 1.478]]}}, "structure_relaxed_by_dft": {"cubic_cell_side_angstrom": 11.241, "positions_angstrom": {"Ca": [[3.935, 1.264, 6.166], [7.978, 9.152, 4.849], [8.844, 4.723, 6.548]], "N": [[6.362, 4.394, 0.587], [4.768, 3.947, 2.949], [1.735, 6.809, 1.186], [4.211, 1.684, 8.865], [10.834, 3.804, 7.233], [7.309, 6.986, 11.028], [5.479, 8.855, 3.682], [8.696, 5.878, 1.455], [9.353, 5.445, 4.341], [8.727, 2.367, 6.425], [8.511, 10.696, 0.927], [7.406, 0.1, 5.19], [7.456, 9.431, 9.851], [0.854, 8.198, 9.921], [4.918, 2.471, 0.266], [2.672, 2.604, 4.581], [6.782, 8.717, 7.129], [8.102, 0.032, 7.889]], "O": [[6.134, 1.574, 7.092], [0.72, 5.953, 5.155], [6.839, 0.798, 2.51], [5.447, 7.728, 9.261], [11.099, 2.166, 0.263], [3.331, 5.17, 4.954], [2.087, 4.881, 7.214], [7.565, 4.066, 3.008], [3.105, 8.881, 11.223], [6.247, 4.883, 5.194], [2.139, 4.58, 2.719], [9.425, 8.562, 0.485], [9.935, 10.553, 9.736], [9.812, 6.64, 10.039], [7.695, 8.504, 2.377], [2.619, 7.379, 6.122], [5.566, 8.879, 0.684], [7.683, 1.933, 0.231], [5.987, 6.591, 2.087], [0.085, 1.799, 5.407], [5.107, 3.874, 7.386], [6.651, 3.021, 9.359], [3.721, 4.997, 0.679], [2.402, 1.68, 11.052], [1.268, 3.032, 9.18], [10.939, 7.152, 3.008], [0.65, 5.48, 9.232], [10.016, 7.792, 5.416], [0.909, 9.217, 5.998], [10.715, 1.002, 7.777], [1.979, 8.152, 3.69], [3.248, 9.886, 5.002], [6.182, 2.401, 4.546], [9.978, 9.685, 7.252], [10.919, 7.28, 7.696], [9.369, 1.55, 2.232], [4.878, 0.292, 4.191], [0.868, 9.051, 1.39], [6.967, 5.917, 7.555], [1.333, 4.172, 0.307], [0.642, 1.975, 2.794], [4.836, 6.582, 6.893], [3.733, 10.242, 2.215], [9.703, 9.74, 3.334], [4.387, 11.152, 10.983], [10.24, 3.921, 2.217]], "Si": [[1.22, 2.758, 10.769], [10.585, 6.524, 4.472], [4.814, 3.929, 1.199], [1.052, 7.792, 2.417], [8.996, 6.918, 0.128], [1.606, 8.226, 0.103], [8.982, 9.443, 2.003], [10.369, 2.288, 6.748], [5.51, 2.528, 8.292], [6.497, 2.922, 10.975], [2.191, 5.194, 1.197], [5.68, 5.195, 6.684], [1.125, 2.183, 4.292], [0.864, 4.277, 8.174], [4.084, 9.904, 0.678], [3.935, 1.457, 10.507], [6.105, 8.19, 2.343], [7.015, 5.846, 1.036], [6.219, 3.87, 3.887], [2.172, 5.823, 5.908], [10.853, 8.484, 6.641], [6.443, 0.852, 4.089], [10.652, 2.421, 1.809], [8.861, 9.925, 10.738], [6.377, 8.235, 10.486], [0.036, 6.96, 9.281], [9.782, 11.021, 8.17], [7.346, 9.82, 8.183], [9.037, 4.846, 2.826], [2.204, 8.639, 5.212], [7.656, 1.102, 6.525], [3.235, 4.025, 3.789], [4.34, 10.043, 3.742], [6.02, 7.348, 7.743], [8.071, 0.989, 1.482]]}}, "run_times": ["melt and quench on the learned potential PET-MAD-S 1.6, 6 runs (102 atoms): 6,523 to 6,989 s each on 4 vCPUs (AMD EPYC).", "r²SCAN+rVV10 relaxation in VASP, 6 runs (102 atoms): 207 to 605 s each on 16 vCPUs (AMD EPYC, Intel Xeon).", "r²SCAN response to a field in VASP, 4 runs (102 atoms): 798 to 1,768 s each on 16 vCPUs (AMD EPYC, Intel Xeon).", "r²SCAN+rVV10 force constants in VASP, 4 runs (102 atoms): 510 to 814 s each on 16 vCPUs (AMD EPYC, Intel Xeon).", "r²SCAN+rVV10 elastic constants in VASP, 6 runs (102 atoms): 644 to 1,007 s each on 16 vCPUs (AMD EPYC, Intel Xeon).", "HSE06 levels in VASP, 4 runs (102 atoms): 134 to 164 s each on 16 vCPUs (Intel Xeon).", "r²SCAN optical spectrum in VASP, 4 runs (102 atoms): 416 to 808 s each on 16 vCPUs (AMD EPYC, Intel Xeon)."]}